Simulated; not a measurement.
{"formula": "CuScO2", "space_group": "P6_3/mmc", "property": "point defect", "of": {"defect": "Cu on Sc's site"}, "method": {"name": "HSE06 supercell at one k-point, with the atoms held where r²SCAN left them after a search in PBEsol, and corrected for its size", "program": "VASP 6.6.1, with our DFT code for the band gap and the permittivities, and pydefect 0.10.1 for the correction", "known_error": "This sort of defect wasn't checked systematically, but donors' levels deeper than 0.1 eV were 0.3 eV from measured ones on average, and anion vacancies' 0.5 eV."}, "notes": ["Charges from 0 to −4 were calculated, in a supercell of 72 atoms whose images lie 9.6 Å apart. There, at one mean-value k-point, away from Γ, VASP relaxed 18 defect structures with PBEsol, and then, with r²SCAN, the best at each charge that the defect held. A relaxation stops, often at its first step in the second functional, once it is predicted to gain under 4 meV more in the first or 8 meV in the second, and that gain is counted. One that runs out of steps may have up to 50 meV left. The size correction (after Kumagai and Oba) uses a static permittivity of 8.0 to 14.7 by axis.", "Each charge's spin was chosen in PBEsol, at a k-point that splits degenerate levels, so a higher one may be the true one. Only the nearest neighbours are listed, so longer bonds may be left out.", "The remaining notes are on the crystal's structure and ground state.", "r²SCAN binds monovalent Cu in oxides too weakly against divalent Cu and the metal, by about 0.1 eV for each Cu atom in our test against measurement. So it makes Cu₂O unstable against CuO and Cu, though the real one is stable.", "r²SCAN puts Cu's and Ag's filled d levels too high, so such a compound's gap is typically 0.8 to 1.5 eV too narrow, and can close."], "caution": "Some of these results are doubtful; see the notes after them.", "structure": {"cell": {"a": 3.216, "c": 11.351}, "sites": [["Cu", "2c", "1/3", "2/3", 0.25], ["Sc", "2a", 0, 0, 0], ["O", "4f", "1/3", "2/3", 0.0895]], "relaxed_in": "r²SCAN", "starting_structure": "a measured one from the Crystallography Open Database"}, "values": {"host_band_gap_eV": 3.67, "stable_charges": null, "transition_levels": [{"charges": "0/-1", "above_valence_band_eV": null, "below_conduction_band_eV": null}, {"charges": "-1/-2", "above_valence_band_eV": null, "below_conduction_band_eV": null}, {"charges": "-2/-4", "above_valence_band_eV": null, "below_conduction_band_eV": null}]}, "ground_state": {"method": "r²SCAN", "program": "our DFT code", "energy_above_hull_meV_per_atom": 12, "magnetic_order": "none"}, "notes_on_the_results": {"notes": ["VASP then ran HSE06 on four of the defect's structures and on the perfect cell, with the atoms held. Those are the states that were stable in r²SCAN or might become so, and the hybrid hasn't tested any other charge. The valence-band top is the perfect cell's highest level, moved by r²SCAN's step from its k-point to the true top, and the gap of 3.7 eV is HSE06's by our DFT code.", "As the Fermi level rises through the gap, the defect's charge seems to go from 0 to −1, then −2, then −4. (0/−1) isn't settled, and came out 0.27 eV above the valence-band top and 3.40 eV below the conduction-band bottom. (−1/−2) isn't settled, and came out 2.57 eV above the valence-band top and 1.09 eV below the conduction-band bottom. (−2/−4) isn't settled: at a charge of −3, the search for a trapped hole found only one that has at most a quarter of its orbital on any one atom, and whose depth this method can't give. Whatever that state's energy, the charges −2 and −4 cross 3.37 eV above the valence-band top and 0.29 eV below the conduction-band bottom. The charge of −2 may not be stable at all, since the state at a charge of −3 may lie lower. No positive state was found to be stable in the gap.", "Counting from the valence-band top, the study from r²SCAN's energies, in the same gap, has (0/−1) at 1.04 eV; (−1/−2) at 2.25 eV; (−2/−4) unsettled at 3.15 eV.", "At a charge of −2, it has 3 O at 2.00 Å, where Sc had 6 O at 2.12 Å (of which 3 O are now 3.08 Å away), and lies 1.2 Å off the site. At a charge of −1, with one unpaired electron and 74% of the atoms' spin on one Cu, it has 6 O at 2.05 to 2.33 Å, where Sc had 6 O at 2.12 Å. At a charge of −4, it has 3 O at 2.01 Å, where Sc had 6 O at 2.12 Å (of which 3 O are now 3.14 Å away), and lies 1.2 Å off the site. At a charge of 0, with two unpaired electrons and 44% of the atoms' spin on one Cu, it has 6 O at 2.09 Å, where Sc had 6 O at 2.12 Å.", "Where Cu has a partly filled d or f shell, its levels are less sure, since its structures and spins are r²SCAN's, and a hybrid too can misplace such a shell. No run was made at a positive charge, since the search stops where PBEsol shows no level of the defect's own for more holes, so such a state isn't ruled out.", "HSE06 often makes so wide a gap too narrow, by a few tenths of an eV or, in the widest, by over 2 eV, so levels may lie further from one edge or both than is given, and one just inside the true gap may be missed."]}, "run_times": {"this_property": ["Our DFT code, r²SCAN single point (8 atoms, 98 k-points): 5 s on 4 vCPUs (AMD EPYC).", "Our DFT code, HSE06 single point with band energies (8 atoms, 98 k-points, bands at 4 k-points): 30 s on 16 vCPUs (AMD EPYC).", "Our DFT code, r²SCAN single point with band energies (8 atoms, 243 k-points, bands at 4 k-points): 5 s on 4 vCPUs (AMD EPYC).", "Our DFT code, r²SCAN DFPT Γ-point phonons, permittivity and Born charges with their ground state (8 atoms, 243 k-points, further k-points of its own for the field's response): 18 s on 16 vCPUs (AMD EPYC).", "pydefect, finite-size charge corrections, 27 runs: 2 to 4 s each on 4 vCPUs, summing to 72 s.", "Its runs, timed or not, include those on the perfect crystal, and the semilocal search for the defect's structures."]}}